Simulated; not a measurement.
{"formula": "ZrRhAu", "space_group": "P6_3/mmc", "property": "orbital make-up of the electronic states", "method": {"name": "r²SCAN, with Löwdin's projections of the states", "program": "our DFT code", "known_error": "In our tests on 61 crystals, our DFT code and VASP agreed within 0.05 eV on a centre and 1 point on a share nine times in ten, but another choice of orbitals often changes a share by 10 to 60% of itself, and typically moves a centre by 0.1 eV, or by 0.3 for an early metal's d and 0.7 for a metal's p."}, "notes": ["Our DFT code projects the states on free atoms' orbitals, made orthogonal by Löwdin's method, and our own script averages over energy, so counts and shares are approximate.", "A shell's centre is the mean energy of the middle 80% of its filled states, over all its element's atoms, and its marks are the means around their 10% and 90% points. Its count includes its share of the bonds, so a formally empty shell has one too.", "Energies are from the Fermi level, and states are counted down to −12 eV, or −17 for Zr 4d. A shell may have gaps between its marks, so its centre is a mean and needn't be a level. Weight in a distant band can pull a mark far out, and the centre too.", "Densities of states are of both spins, and are converged to about 5%, except beside narrow peaks and in dips. Those at the Fermi level are averaged over about 0.1 eV, so beside a steep edge they take in its tail.", "The rest of the states lies in shells that aren't named, such as most elements' outer s, or in no orbital, as between the atoms. Most metals' empty p shells aren't projected on, so their neighbours' counts and shares take in part of that weight.", "These states are calculated without spin–orbit coupling, which would split Au 5d."], "values": {"filled_shells": {"Zr 4d": {"electrons_per_atom": 2.9, "centre_eV": -2.84, "lower_mark_eV": -5.8, "upper_mark_eV": -0.3}, "Rh 4d": {"electrons_per_atom": 8.4, "centre_eV": -2.55, "lower_mark_eV": -4.6, "upper_mark_eV": -1.4}, "Au 5d": {"electrons_per_atom": 9.6, "centre_eV": -5.16, "lower_mark_eV": -6.3, "upper_mark_eV": -2.9}}, "states_at_the_fermi_level_per_eV_per_atom": 0.56, "mean_states_per_eV_per_atom_in_ranges_from_the_fermi_level": {"−1.5 to 0 eV": 0.51, "−0.3 to 0 eV": 0.56, "0 to 0.3 eV": 0.59, "0 to 1.5 eV": 0.59}, "shares_at_the_fermi_level_percent": {"Zr 4d": 47, "Rh 4d": 17, "Au 5d": 9, "the rest": 26}, "states_at_the_fermi_level_per_eV_per_atom_of_its_element": {"Zr 4d": 0.8, "Rh 4d": 0.29, "Au 5d": 0.16}}, "structure": {"cell": {"a": 4.698, "c": 5.455}, "sites": [["Zr", "2c", "1/3", "2/3", 0.25], ["Rh", "2d", "1/3", "2/3", 0.75], ["Au", "2a", 0, 0, 0]], "relaxed_in": "r²SCAN", "starting_structure": "a calculated one from the Alexandria database"}, "ground_state": {"method": "r²SCAN", "program": "our DFT code", "energy_above_hull_meV_per_atom": 88, "magnetic_order": "none"}, "notes_on_the_results": {"notes": ["Within 1.5 eV of the Fermi level the density of states, per eV and atom and averaged over about 0.1 eV, is highest (0.89) at the lower end of that range. Within 1.5 eV of the Fermi level it is lowest (0.20) at −1.25 eV."]}, "run_times": {"this_property": ["Our DFT code, r²SCAN single point with density of states (6 atoms, 567 k-points, 3,072-point k-mesh for the density of states): 35 s on 4 vCPUs (Intel Xeon)."]}}